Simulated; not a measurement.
{"property": "binding energies and charge levels of a defect pair", "host": "rock-salt MgO", "formula": "MgO", "space_group": "Fm-3m", "defect": "B on a site of Mg next to Li on a site of Mg", "symbol": "B_Mg–Li_Mg", "method": "The defects' values and the gaps are calculated by DFT, and not measured. The main ones are the hybrid HSE06's, with PBE0's and r²SCAN's beside them where those were obtained. The program is the DFT code, a plane-wave PAW code, at 420 eV, with one mean-value k-point in each supercell. In every functional the cell is held at r²SCAN's lattice, and the host's sites and the distances between them are r²SCAN's. At each charge r²SCAN relaxed many starts in the small cell (sites, bonds made or broken, spins and random moves), and the best of those in the main cell. HSE06 then relaxed the best few at the charges that might be stable, with further starts where a carrier might settle on one atom. PBE0, whose gap is wider, relaxed HSE06's lowest states again. Charged cells have Kumagai and Oba's correction (Phys. Rev. B 89, 195205), by our own code, with the static permittivity. Band edges are the perfect crystal's in the same functional, a hybrid's from a coarse mesh plus r²SCAN's change to a fine one, and they aren't shifted to the measured gap. As a check of the size, r²SCAN's lowest structures were relaxed again in the large cell. There is no spin–orbit coupling, dispersion term or vibrational energy. Each run's spin is collinear and fixed. Open shells with no net spin were tried only on dangling bonds in a covalent crystal, or where some moments had turned over by themselves. Holes on separate anions were mostly tried only with parallel spins, so their net spin is undecided.", "known_error": "Against 60 measured levels of pairs, most of them in Si and none a deep one in an oxide, this method's HSE06 missed by 0.09 eV on average and by at most 0.42, so close levels or spins may be in the wrong order, and 14 of the 60 came out metastable or at or beyond a band's edge. Against 18 measured binding energies HSE06 missed by 0.21 eV on average and by at most 0.74, nearly always binding too strongly. Other functionals' values weren't checked against measurements. Levels in wide-gap oxides and nitrides are probably less sure, since they move with the share of exact exchange. The large cell moved about 95% of r²SCAN's levels and bindings by 0.09 eV or less, though it tends to move a layered host's further. Searching 61 defects again, with three times the random moves, found a lower state in HSE06 for 5 of them, by 0.2 to 0.5 eV, and at 7 of 183 stable charges.", "definitions": "The two parts are nearest neighbours of their kinds of site, and an interstitial lies beside its partner or on an atom beside it. A binding energy is the separate parts' energy less the pair's, so it's positive where they attract. At a fixed charge the parts share it in the cheapest way that their counted states allow, which may leave a hole (h⁺) or an electron (e⁻) to the crystal. At a given Fermi level each has its own stable charge, and electrons come and go at that level. A neutral defect is the lowest of its neutral state and its charged ones with their carriers given to the crystal, at the band's edge or self-trapped. Each charge has the lowest sites, shape and spin that were found for it, so a level may join states on unlike sites. Levels are thermodynamic. Stable charges, structures and unlabelled values are HSE06's. A level at or just beyond an edge is of a localised state, and may lie inside the real gap, above all where HSE06's is too narrow. Another functional's values are for the same charges, from its own valence band, and may lie outside its own gap. They're left out where no such state was obtained in it, or its lowest isn't counted. A state isn't counted if a carrier has over 30% of its weight spread on the far half of the atoms, so shallow, hydrogen-like levels are missing, and such a donor or acceptor shows as charged across the gap. Nor is one in which the host breaks down at an extreme charge, by joining its anions with more holes than the parts bring or by further atoms leaving their sites, though most that have a milder charge's shape do count, as do most pairs with v_O at +2. Such states weren't searched in full. A state's energy is its cell's less the perfect cell's, with its electrons exchanged at the valence band's top and no reservoir for its atoms. Its nearest atoms are in Å from its middle. An atom's moment is the spin in its share of the cell, which can be a neighbour's dangling bond's. A small v is a vacancy.", "notes_with_values_in_HSE06_unless_they_name_another_method": ["Some of these results are doubtful; see the notes after them."], "band_gap_eV": {"HSE06": 6.54, "PBE0": 7.28, "r2SCAN": 5.68}, "binding_energies": {"at_fixed_charge": [{"reaction": "B_Mg(+1) + Li_Mg(0) → B_Mg–Li_Mg(+1)", "binding_eV": {"HSE06": 0.89, "PBE0": 0.9}}, {"reaction": "B_Mg(+1) + Li_Mg(-1) → B_Mg–Li_Mg(0)", "binding_eV": {"HSE06": 1.01, "PBE0": 1.01, "r2SCAN": 1.03, "r2SCAN_in_the_large_cell": 1.04}}, {"reaction": "B_Mg(0) + Li_Mg(-1) → B_Mg–Li_Mg(-1)", "binding_eV": {"HSE06": 0.33, "PBE0": 0.33, "r2SCAN": 0.35, "r2SCAN_in_the_large_cell": 0.37}}], "by_fermi_level_in_HSE06": [{"fermi_level": "the valence band's top", "reaction": "B_Mg(+1) + Li_Mg(+1) + e⁻ → B_Mg–Li_Mg(+1)", "binding_eV": {"HSE06": 0.86}}, {"fermi_level": "mid-gap", "reaction": "B_Mg(+1) + Li_Mg(-1) → B_Mg–Li_Mg(0)", "binding_eV": {"HSE06": 1.01}}, {"fermi_level": "the conduction band's bottom", "reaction": "B_Mg(-2) + Li_Mg(-1) → B_Mg–Li_Mg(-1) + 2 e⁻", "binding_eV": {"HSE06": -0.02}}], "between_neutral_defects_in_HSE06": {"binding_eV": {"HSE06": 6.32}, "with_their_carriers_in_the_crystal": []}}, "stable_charges_in_HSE06": [1, 0, -1], "charge_transition_levels": [{"transition": "(+1/0)", "above_valence_band_eV": {"HSE06": 0.26, "PBE0": 0.63}, "below_conduction_band_in_HSE06_eV": 6.28}, {"transition": "(0/-1)", "above_valence_band_eV": {"HSE06": 6.37, "PBE0": 6.75, "r2SCAN": 5.42, "r2SCAN_in_the_large_cell": 5.41}, "below_conduction_band_in_HSE06_eV": 0.17}], "levels_at_or_just_beyond_an_edge_in_HSE06": [{"transition": "(-1/-2)", "above_valence_band_eV": {"HSE06": 6.56, "PBE0": 6.94, "r2SCAN": 5.8, "r2SCAN_in_the_large_cell": 5.81}, "below_conduction_band_in_HSE06_eV": -0.02, "below_conduction_band_in_PBE0_eV": 0.34}], "parts_alone": {"B_Mg": {"stable_charges_in_HSE06": [1, 0, -1, -2], "charge_transition_levels": [{"transition": "(+1/0)", "above_valence_band_eV": {"HSE06": 5.69, "PBE0": 6.07, "r2SCAN": 4.74, "r2SCAN_in_the_large_cell": 4.74}, "below_conduction_band_in_HSE06_eV": 0.85}, {"transition": "(0/-1)", "above_valence_band_eV": {"HSE06": 6.22, "PBE0": 6.6, "r2SCAN": 5.43, "r2SCAN_in_the_large_cell": 5.42}, "below_conduction_band_in_HSE06_eV": 0.32}, {"transition": "(-1/-2)", "above_valence_band_eV": {"HSE06": 6.52, "PBE0": 6.91, "r2SCAN": 5.8, "r2SCAN_in_the_large_cell": 5.76}, "below_conduction_band_in_HSE06_eV": 0.02}]}, "Li_Mg": {"stable_charges_in_HSE06": [1, 0, -1], "charge_transition_levels": [{"transition": "(+1/0)", "above_valence_band_eV": {"HSE06": 0.03, "PBE0": 0.39}, "below_conduction_band_in_HSE06_eV": 6.51}, {"transition": "(0/-1)", "above_valence_band_eV": {"HSE06": 0.38, "PBE0": 0.74}, "below_conduction_band_in_HSE06_eV": 6.16}]}}, "states": [{"method": "HSE06", "charge": 2, "stable_for_fermi_levels_eV": null, "net_spin_μB": 2, "structure": "One B lies 0.96 Å from a 6-fold site of Mg, with 3 O at 1.38 to 1.42 Å, 2 Mg at 2.41 to 2.42 Å and 1 Li at 2.47 Å. One Li lies on a 6-fold site of Mg, with 6 O at 1.97 to 2.34 Å and 1 B at 2.47 Å. Those two atoms are 2.47 Å apart. Its largest moments, in μB, are 0.76 on O, 0.75 on O and 0.12 on O.", "energy_eV": {"HSE06": 3490.997}, "of_which_Kumagai_Oba_correction_eV": 0.383}, {"method": "HSE06", "charge": 1, "stable_for_fermi_levels_eV": [0.0, 0.26], "net_spin_μB": 1, "structure": "One B lies 0.97 Å from a 6-fold site of Mg, with 3 O at 1.39 to 1.42 Å, 2 Mg at 2.41 Å and 1 Li at 2.44 Å. One Li lies on a 6-fold site of Mg, with 6 O at 1.99 to 2.26 Å and 1 B at 2.44 Å. Those two atoms are 2.44 Å apart. Its largest moments, in μB, are 0.77 on O.", "energy_eV": {"HSE06": 3490.932}, "of_which_Kumagai_Oba_correction_eV": 0.047, "nearest_atoms": ["B -0.84 0.84 0.28", "Li 0.84 -0.84 -0.28", "O -1.36 -0.35 -0.20", "O 0.35 1.37 -0.20", "O -1.31 1.31 1.53", "O 0.67 -2.82 -0.24", "O 2.82 -0.67 -0.24", "O 0.67 -0.67 -2.38", "O 0.67 -0.67 1.92", "Mg 0.78 1.41 1.96", "Mg -1.40 -0.78 1.97", "Mg 2.78 -2.77 -0.23", "O -1.44 1.44 -2.38", "Mg 2.76 -0.69 -2.32", "Mg 0.69 -2.77 -2.32", "Mg 2.77 -0.70 1.84", "Mg 0.70 -2.77 1.85", "O -3.65 1.43 -0.26", "O -1.43 3.66 -0.26"], "next_state_found": {"method": "HSE06", "higher_by_eV": {"HSE06": 0.21}, "net_spin_μB": 1, "structure": "One B lies 0.94 Å from a 6-fold site of Mg, with 3 O at 1.38 to 1.40 Å and 3 Mg at 2.41 to 2.43 Å. One Li lies on a 6-fold site of Mg, with 6 O at 2.02 to 2.42 Å. Those two atoms are 3.33 Å apart. Its largest moments, in μB, are 0.80 on O."}}, {"method": "HSE06", "charge": 0, "stable_for_fermi_levels_eV": [0.26, 6.37], "net_spin_μB": 0, "structure": "One B lies 0.97 Å from a 6-fold site of Mg, with 3 O at 1.39 to 1.42 Å, 2 Mg at 2.40 Å and 1 Li at 2.43 Å. One Li lies on a 6-fold site of Mg, with 6 O at 1.99 to 2.24 Å and 1 B at 2.43 Å. Those two atoms are 2.43 Å apart.", "energy_eV": {"HSE06": 3491.195}, "of_which_Kumagai_Oba_correction_eV": 0, "nearest_atoms": ["B -0.84 0.83 0.28", "Li 0.84 -0.83 -0.28", "O -1.35 -0.38 -0.17", "O 0.38 1.35 -0.16", "O -1.31 1.31 1.54", "O 2.82 -0.67 -0.23", "O 0.67 -2.82 -0.23", "O 0.68 -0.68 -2.38", "O 0.68 -0.68 1.94", "Mg 0.78 1.40 1.96", "Mg -1.40 -0.79 1.97", "Mg 2.78 -2.78 -0.23", "Mg 2.75 -0.68 -2.32", "Mg 0.68 -2.76 -2.32", "O -1.42 1.42 -2.47", "Mg 2.77 -0.70 1.85", "Mg 0.70 -2.77 1.85", "O -3.66 1.42 -0.24", "O -1.42 3.67 -0.24"]}, {"method": "HSE06", "charge": -1, "stable_for_fermi_levels_eV": [6.37, 6.54], "net_spin_μB": 1, "structure": "One B lies 0.73 Å from a 6-fold site of Mg, with 3 O at 1.51 to 1.58 Å, 1 Li at 2.50 Å and 2 Mg at 2.51 Å. One Li lies on a 6-fold site of Mg, with 6 O at 2.06 to 2.18 Å and 1 B at 2.50 Å. Those two atoms are 2.50 Å apart. Its largest moments, in μB, are 0.66 on B.", "energy_eV": {"HSE06": 3497.569}, "of_which_Kumagai_Oba_correction_eV": 0.292, "nearest_atoms": ["B -0.88 -0.88 -0.18", "Li 0.88 0.88 0.18", "O 0.57 -1.23 0.09", "O -1.23 0.57 0.09", "O -1.20 -1.21 -1.69", "O 0.79 2.94 0.19", "O 2.94 0.79 0.19", "O 0.78 0.78 2.35", "O 0.82 0.82 -2.00", "Mg 0.85 -1.26 -1.96", "Mg -1.26 0.85 -1.96", "O -1.31 -1.32 2.50", "O -3.62 -1.32 0.20", "O -1.32 -3.62 0.20", "Mg 2.88 2.87 0.20", "Mg 0.79 2.85 2.27", "Mg 2.85 0.79 2.27", "Mg 2.87 0.81 -1.89", "Mg 0.81 2.88 -1.89"], "next_state_found": {"method": "HSE06", "higher_by_eV": {"HSE06": 0.04}, "net_spin_μB": 1, "structure": "One B lies 0.73 Å from a 6-fold site of Mg, with 2 O at 1.41 Å and 1 Li at 2.44 Å. One Li lies on a 6-fold site of Mg, with 6 O at 2.01 to 2.20 Å and 1 B at 2.44 Å. Those two atoms are 2.44 Å apart. Its largest moments, in μB, are 0.67 on B."}}, {"method": "HSE06", "charge": -2, "stable_for_fermi_levels_eV": null, "net_spin_μB": 0, "structure": "One B lies 0.81 Å from a 6-fold site of Mg, with 1 O at 1.31 Å and 1 Mg at 2.56 Å. One Li lies on a 6-fold site of Mg, with 6 O at 1.99 to 2.35 Å and 1 B at 2.56 Å. Those two atoms are 2.56 Å apart.", "energy_eV": {"HSE06": 3504.127}, "of_which_Kumagai_Oba_correction_eV": 0.908}, {"method": "HSE06", "charge": -3, "stable_for_fermi_levels_eV": null, "net_spin_μB": 1, "structure": "One B lies 0.37 Å from a 6-fold site of O, with 1 O at 1.29 Å, 4 Mg at 2.14 to 2.50 Å and 1 Li at 2.53 Å. One Li lies 0.39 Å from a 6-fold site of Mg, with 4 O at 1.77 to 2.04 Å and 1 B at 2.53 Å. A 6-fold site of Mg is empty, 1.79 Å from the B and 3.06 Å from the Li. Those two atoms are 2.53 Å apart. Of the host's other atoms, these have drawn apart: Mg–O from 2.10 to 2.89 Å and O–Mg from 2.10 to 3.14 Å. Its largest moments, in μB, are 0.51 on B, 0.14 on O and 0.10 on Mg.", "energy_eV": {"HSE06": 3511.061}, "of_which_Kumagai_Oba_correction_eV": 1.969}, {"method": "HSE06", "charge": -4, "stable_for_fermi_levels_eV": null, "net_spin_μB": 2, "structure": "One O lies between the sites, with 1 B at 1.32 Å, 1 Li at 1.87 Å, 2 Mg at 1.98 to 2.08 Å and 3 O at 2.33 to 2.56 Å. One B lies on a 6-fold site of O, with 1 O at 1.32 Å, 4 Mg at 2.15 to 2.21 Å and 1 Li at 2.22 Å. One Li lies on a 6-fold site of Mg, with 5 O at 1.87 to 2.35 Å and 1 B at 2.22 Å. A 6-fold site of Mg is empty, 1.41 Å from the O, 2.10 Å from the B and 3.10 Å from the Li. Its largest moments, in μB, are 0.85 on B, 0.33 on O, 0.13 on Mg, 0.13 on Mg and 0.11 on Mg.", "energy_eV": {"HSE06": 3518.446}, "of_which_Kumagai_Oba_correction_eV": 3.335}], "search": {"charges_tried": [-4, -3, -2, -1, 0, 1, 2], "r2SCAN_relaxations_in_the_small_cell": 470, "r2SCAN_relaxations_in_the_main_cell": 50, "HSE06_relaxations": 29}, "host_crystal": {"lattice": "relaxed in r²SCAN", "primitive_cell_Å": ["2.1022 -2.1022 0.0000", "-2.1022 0.0000 -2.1022", "2.1022 2.1022 0.0000"], "atoms_Å": ["Mg 0.0000 0.0000 0.0000", "O 2.1022 0.0000 0.0000"], "static_permittivity_in_r2SCAN_xx_yy_zz": [9.8, 9.8, 9.8], "supercells": {"small": {"atoms": 78, "nearest_image_Å": 9.9}, "main": {"atoms": 160, "nearest_image_Å": 12.6, "matrix": [[1, 4, 5], [-1, -2, 3], [3, -2, -1]], "k_point": [0.23, -0.23, -0.25]}, "large": {"atoms": 350, "nearest_image_Å": 16}}}, "notes_on_the_results": {"notes_with_values_in_HSE06_unless_they_name_another_method": ["B_Mg–Li_Mg(+2) has a state in which atoms of the host have joined or left their sites to take the further holes, which isn't counted. It would lie under the less positive charges for a Fermi level below 0.18 eV.", "B_Mg(-2) has more electrons than such parts usually hold, near the conduction band, so some may be the host's own."]}, "run_times": ["search of many r²SCAN relaxations, four at a time, in the small cell, 10 runs (78 atoms): 549 to 2,469 s each on 16 vCPUs (AMD EPYC).", "r²SCAN relaxation, in the main cell, 52 runs: 40 to 325 s each on 8 vCPUs (AMD EPYC, Intel Xeon).", "HSE06 band edges, in the primitive cell (2 atoms): 10 s on 32 vCPUs (AMD EPYC).", "r²SCAN band edges, in the primitive cell, 2 runs (2 atoms): 6 to 21 s each on 32 vCPUs (AMD EPYC).", "HSE06 relaxation, in the main cell, 30 runs: 5 to 19 s each on one H100.", "r²SCAN relaxation, in the large cell, 6 runs: 6 to 11 s each on one H100.", "PBE0 relaxation, in the main cell, 6 runs: 5 to 10 s each on one H100.", "PBE0 band edges, in the primitive cell (2 atoms): 7 s on 32 vCPUs (AMD EPYC)."]}